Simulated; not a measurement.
{"subject": "Diffusion of one Hf adatom at a B step (with a triangular microfacet) of Ti(0001)", "series": ["Adatoms at a B step (with a triangular microfacet) of Ti(0001), in which the adatom changes", "Hf adatoms at a B step (with a triangular microfacet) of metals' close-packed faces, in which the substrate's metal changes"], "substrate": "The cell has Ti₁₀₈ and one adatom, in 8.70 × 20.62 Å at 90°, and is 25.3 Å high. It was cut from the hcp crystal (a = 2.901 Å in PBEsol, and r²SCAN+rVV10's c/a of 1.580), with close-packed rows along x, and its lowest 54 atoms are held. The slab is the vicinal (1 0 -1 8) face, whose straight steps have no kinks and lie only four or five rows apart. In PBEsol the slab's moments of over 0.3 μB are of both signs. The clean slab was relaxed in each semilocal method, also from one random shake, which found nothing lower by over 0.02 eV. No other reconstruction was tried, whatever the real face does.", "method": {"PBEsol": "Plane-wave PAW in the DFT code, with a cutoff of 420 eV (the middle of a smooth one), 4 × 2 k-points shifted off Γ, Gaussian smearing of 0.15 eV extrapolated to zero, and a dipole correction. Spin is collinear, with a free moment. Each site and saddle is converged to 0.03 eV/Å on DFT's own forces, and each saddle's DFT curvature along its path is negative or nearly zero, unless a doubt says otherwise. Forces had an SCF tolerance of 1e-6 eV an atom, which is looser than the default. Each energy had the default, and the program's search for lower electronic states. In a magnetic slab that search keeps the order of the slab's moments.", "r²SCAN+rVV10": "Converged in the same way at its own lattice constant (+0.9%), with a cutoff of 450 eV. PBEsol's points didn't give its barriers, so it had a search of its own, from those paths.", "RPBE": "Converged in the same way at its own lattice constant (+2.3%), with a cutoff of 420 eV. Its points began at PBEsol's, and it had no search of its own for other sites or paths.", "search": "The learned potential PET-MAD-S v1.6.0, corrected to this case's 51 PBEsol points, proposed the structures. From 21 unlike places it found 5 sites and traced 7 paths between sites, and 2 exchanges with one surface atom, of which DFT followed the lowest if it came within about 0.6 eV of the hops. Every energy here is DFT's, but which sites a saddle joins, and the stability of each point in other directions, rest on that corrected potential.", "left_out": "The energies have no zero-point or thermal part, and no spin–orbit coupling. The cell is neutral, and the surface has no defects but those named."}, "known_errors": ["Against 5 measured barriers along steps, r²SCAN+rVV10's median error is 35% (0.27 eV), and against 10 measured Ehrlich–Schwoebel barriers it is 0.15 eV (120% of their mean size), with 0.68 eV the worst. PBEsol's are 39% and 136%, and RPBE's 30% and 98%. Always guessing the median measured value would err by 18% and 0.05 eV (44%), so both miss our marks. It was noticed afterwards that one measured descent probably counts from a trap at the step's brink. Counted so, r²SCAN+rVV10's median error falls to 0.10 eV (85%), which still misses. Real steps have kinks, at which descent can be easier. On flat faces, mostly of metals, r²SCAN+rVV10's barriers have a median error of 26% against 87 measurements, which misses our mark of 20%.", "Against 26 measured adsorption energies of metal atoms, nearly all on metals, r²SCAN+rVV10's median error is 26% (0.53 eV; always guessing the measured median gives 15%), and it binds too strongly in 21. That misses our mark of 10%.", "A harder search from other starts, begun on another potential, was made for 7 random cases of this sort (1 slower one had not ended, and may do worse). It changed none of 27 barriers by over 0.03 eV, and 1 more had a value in only one of the searches. Rearranged structures are only met by chance, and it met one over 0.1 eV below the usual search's lowest in none of those cases.", "In 4 random cases at steps, one more layer with a finer k-mesh and more vacuum changed barriers by a mean of 0.02 eV (4% of their mean size) and at most 0.05 eV, and adsorption energies by a mean of 0.01 eV (1% or less of their mean size) and at most 0.01 eV. It changed one case's Ehrlich–Schwoebel barriers by more, from +0.09 to -0.06 eV by a hop, and from -0.07 to -0.16 by exchange. Wider terraces weren't tried. "], "meanings": "An adsorption energy is from the clean slab and the free atom, and is negative where the atom binds. The terrace's hop runs along the step, between the first and second rows behind the edge's own. A barrier for descending counts from the lowest site at the brink, or from the terrace's if the brink has none. An Ehrlich–Schwoebel barrier is the descent's saddle less that of the terrace's hop. In an exchange the adatom takes the place of an atom of the edge, and pushes it out to the step's foot. Exchange on the terrace and along the foot isn't covered, though on some (100) faces it is the terrace's easier move.", "doubts": ["Some of these results are doubtful; see the notes after them."], "energies_eV": {"barrier for hopping on the terrace": {"PBEsol": 0.01, "RPBE": 0.019}, "barrier for hopping along the step's foot": {"PBEsol": 0.349, "RPBE": 0.239}, "barrier for descending by a hop": {"PBEsol": 1.532, "r²SCAN+rVV10": 1.46, "RPBE": 1.59}, "Ehrlich–Schwoebel barrier, by a hop": {"PBEsol": 1.507, "RPBE": 1.45}, "barrier for descending by exchange": {"PBEsol": 0.296, "r²SCAN+rVV10": 0.44, "RPBE": 0.409}, "Ehrlich–Schwoebel barrier, by exchange": {"PBEsol": 0.271, "RPBE": 0.269}, "energy at the step's foot, from the terrace": {"PBEsol": -1.011}, "adsorption energy at the step's foot": {"PBEsol": -6.947, "r²SCAN+rVV10": -6.383, "RPBE": -5.627}, "adsorption energy in the rearranged structure": {"PBEsol": -6.985}}, "not_found": ["r²SCAN+rVV10 has no barrier for hopping on the terrace, as its search found no stable site or no path for that.", "The barrier for hopping along the step's foot isn't given in r²SCAN+rVV10, as its route has two near copies of one saddle at unlike heights, and in unlike magnetic states of the step's edge."], "agreement_between_methods": ["The barrier for hopping along the step's foot spans 0.110 eV among these 2 methods, or 37% of their mean size.", "The adsorption energy at the step's foot spans 1.320 eV among these 3 methods, or 21% of their mean size.", "Of descent by a hop and descent by exchange, descent by exchange is lower in PBEsol, r²SCAN+rVV10 and RPBE.", "They agree on the sign of each energy that more than one of them gives."], "rates_per_second": {"about": "At 25, 100, 250 and 400 °C, for crossing one copy of that saddle from the site that its barrier counts from, by transition-state theory with no tunnelling or recrossing. Every method takes PBEsol's prefactors, which treat the adatom alone, on a held slab, as a quantum harmonic oscillator. The prefactors haven't been checked against measurements, and an error of 0.1 eV in a barrier changes a rate 49-fold at 25 °C and 5.6-fold at 400 °C.", "hopping on the terrace": {"prefactor": "1.6e12, 1.6e12, 1.6e12, 1.6e12 (assumed to be that for hopping along the step's foot, so these rates may be tenfold off or more)", "note": "The barrier is under 3 kT from 25 °C in PBEsol and RPBE. The motion is then no longer by separate hops, and the rate is only a scale.", "PBEsol": "1.1e12, 1.2e12, 1.3e12, 1.3e12", "RPBE": "7.6e11, 8.8e11, 1.0e12, 1.1e12", "fastest_over_slowest": "1.4, 1.3, 1.2, 1.2"}, "hopping along the step's foot": {"prefactor": "1.6e12, 1.6e12, 1.6e12, 1.6e12 (from vibrations of 1.3, 2.8 and 3.7 THz at the site, and 2.4 and 3.5 THz across the saddle)", "PBEsol": "2.0e6, 3.1e7, 6.9e8, 3.9e9", "RPBE": "1.5e8, 9.4e8, 7.9e9, 2.6e10", "fastest_over_slowest": "72, 31, 11, 6.7"}, "descending by a hop": {"prefactor": "1.2e12, 1.2e12, 1.1e12, 1.1e12 (from vibrations of 1.2, 1.6 and 3.9 THz at the site, and 2.0 and 3.3 THz across the saddle)", "PBEsol": "1.5e-14, 2.3e-9, 2.0e-3, 3.9e0", "r²SCAN+rVV10": "2.4e-13, 2.2e-8, 9.9e-3, 1.3e1", "RPBE": "1.5e-15, 3.9e-10, 5.5e-4, 1.4e0", "fastest_over_slowest": "1.6e2, 57, 18, 9.4"}, "descending by exchange": {"prefactor": "1.6e12, 1.6e12, 1.6e12, 1.6e12 (assumed to be that for hopping along the step's foot, so these rates may be tenfold off or more)", "PBEsol": "1.6e7, 1.6e8, 2.2e9, 9.7e9", "r²SCAN+rVV10": "5.8e4, 1.8e6, 9.2e7, 8.1e8", "RPBE": "1.9e5, 4.8e6, 1.8e8, 1.4e9", "fastest_over_slowest": "2.7e2, 88, 24, 12"}}, "sites_and_saddles_in_PBEsol": {"terrace site": {"nearest_neighbours_A": "1 Ti at 2.47, 1 Ti at 2.88, 1 Ti at 2.92", "distance_beyond_the_edge's_row_A": -4.23, "height_over_the_edge's_row_A": 2.1, "most_displaced_atom_of_the_slab": "Ti, by 0.38 Å", "adatom's_Hirshfeld_moment_muB_along_the_top_layer's": -0.01, "change_in_the_work_function_eV": -0.28, "atoms_around_the_adatom_A": "Hf 0.00 0.00 0.00; Ti -0.06 -0.38 -2.44; Ti 1.34 2.01 -1.57; Ti -1.45 2.01 -1.55; Ti 2.65 -0.41 -1.94; Ti -2.77 -0.42 -1.94; Ti 1.37 -2.99 -2.51; Ti -1.49 -3.00 -2.52"}, "saddle on the terrace": {"energy_over_the_terrace_site_eV": 0.01, "nearest_neighbours_A": "1 Ti at 2.62, 1 Ti at 2.63, 1 Ti at 3.04, 1 Ti at 3.06", "distance_beyond_the_edge's_row_A": -3.75, "height_over_the_edge's_row_A": 2.15, "most_displaced_atom_of_the_slab": "Ti, by 0.23 Å", "adatom's_Hirshfeld_moment_muB_along_the_top_layer's": -0.01, "change_in_the_work_function_eV": -0.3, "adatom's_rough_share_of_the_motion_along_the_path": 0.77, "atoms_around_the_adatom_A": "Hf 0.00 0.00 0.00; Ti 0.71 1.67 -1.90; Ti -0.71 -0.81 -2.40; Ti 2.02 -0.80 -2.14; Ti -2.09 1.55 -1.62; Ti -3.56 -0.85 -2.13; Ti -0.76 3.98 -1.22; Ti 3.60 1.60 -1.54"}, "site at the brink": {"energy_over_the_terrace_site_eV": -0.015, "nearest_neighbours_A": "1 Ti at 2.45, 2 Ti at 2.88", "distance_beyond_the_edge's_row_A": -1.77, "height_over_the_edge's_row_A": 2.02, "most_displaced_atom_of_the_slab": "Ti, by 0.45 Å", "adatom's_Hirshfeld_moment_muB_along_the_top_layer's": 0.06, "change_in_the_work_function_eV": -0.28, "atoms_around_the_adatom_A": "Hf 0.00 0.00 0.00; Ti 0.00 -0.32 -2.43; Ti 1.32 2.08 -1.50; Ti -1.33 2.08 -1.50; Ti 2.74 -0.22 -1.85; Ti -2.74 -0.22 -1.85; Ti 1.40 -2.86 -2.46; Ti -1.41 -2.86 -2.46"}, "saddle of the descent by a hop": {"energy_over_the_terrace_site_eV": 1.517, "nearest_neighbours_A": "1 Ti at 2.44, 1 Ti at 2.63", "distance_beyond_the_edge's_row_A": 0.52, "height_over_the_edge's_row_A": 1.44, "most_displaced_atom_of_the_slab": "Ti, by 0.66 Å", "adatom's_Hirshfeld_moment_muB_along_the_top_layer's": -0.02, "change_in_the_work_function_eV": -0.18, "adatom's_rough_share_of_the_motion_along_the_path": 0.76, "atoms_around_the_adatom_A": "Hf 0.00 0.00 0.00; Ti 1.37 -0.40 -1.99; Ti -2.17 -0.10 -1.48; Ti -0.55 -2.36 -1.81; Ti -0.55 0.82 -3.32; Ti 2.25 -2.88 -1.90; Ti 3.88 0.06 -1.49"}, "saddle of the descent by exchange": {"energy_over_the_terrace_site_eV": 0.281, "nearest_neighbours_A": "1 Ti at 2.60, 2 Ti at 2.76, 2 Ti at 3.05", "distance_beyond_the_edge's_row_A": -1.04, "height_over_the_edge's_row_A": 1.66, "most_displaced_atom_of_the_slab": "Ti, by 0.81 Å", "adatom's_Hirshfeld_moment_muB_along_the_top_layer's": 0.0, "change_in_the_work_function_eV": -0.2, "adatom's_rough_share_of_the_motion_along_the_path": 0.16, "atoms_around_the_adatom_A": "Hf 0.00 0.00 0.00; Ti 0.00 2.20 -1.39; Ti -1.54 -1.33 -1.86; Ti 1.54 -1.33 -1.86; Ti 2.48 1.16 -1.34; Ti -2.48 1.16 -1.34; Ti 0.00 0.18 -3.39"}, "site at the step's foot": {"energy_over_the_terrace_site_eV": -1.011, "nearest_neighbours_A": "1 Ti at 2.55, 1 Ti at 2.67, 1 Ti at 2.80, 1 Ti at 2.94", "distance_beyond_the_edge's_row_A": 2.3, "height_over_the_edge's_row_A": -0.08, "most_displaced_atom_of_the_slab": "Ti, by 0.47 Å", "adatom's_Hirshfeld_moment_muB_along_the_top_layer's": 0.0, "change_in_the_work_function_eV": -0.05, "atoms_around_the_adatom_A": "Hf 0.00 0.00 0.00; Ti -0.27 1.47 -2.07; Ti -0.24 -2.64 -0.32; Ti 1.12 -1.14 -2.30; Ti -1.63 -1.11 -2.19; Ti 2.52 1.15 -1.66; Ti 2.55 -2.20 -0.35; Ti -3.07 1.16 -1.62; Ti -3.16 -2.27 -0.37; Ti 1.18 3.78 -1.12"}, "saddle along the step's foot": {"energy_over_the_terrace_site_eV": -0.662, "nearest_neighbours_A": "2 Ti at 2.74, 1 Ti at 2.77, 2 Ti at 2.91", "distance_beyond_the_edge's_row_A": 2.45, "height_over_the_edge's_row_A": 0.05, "most_displaced_atom_of_the_slab": "Ti, by 0.22 Å", "adatom's_Hirshfeld_moment_muB_along_the_top_layer's": -0.03, "change_in_the_work_function_eV": -0.05, "adatom's_rough_share_of_the_motion_along_the_path": 0.69, "atoms_around_the_adatom_A": "Hf 0.00 0.00 0.00; Ti -1.40 1.16 -2.05; Ti 1.40 1.16 -2.05; Ti 0.00 -1.26 -2.47; Ti -1.39 -2.50 -0.51; Ti 1.39 -2.50 -0.51; Ti 0.00 3.61 -1.28; Ti -2.92 -1.30 -2.43; Ti 2.92 -1.30 -2.43"}, "rearranged structure": {"energy_over_the_terrace_site_eV": -1.049, "nearest_neighbours_A": "1 Ti at 2.68, 2 Ti at 2.80, 2 Ti at 2.94, 1 Ti at 2.97, 2 Ti at 2.98", "distance_beyond_the_edge's_row_A": -0.24, "height_over_the_edge's_row_A": 0.47, "most_displaced_atom_of_the_slab": "Ti, by 2.36 Å, with its neighbours 1 Ti at 2.36, 1 Hf at 2.68, 2 Ti at 2.80 Å", "adatom's_Hirshfeld_moment_muB_along_the_top_layer's": 0.0, "change_in_the_work_function_eV": -0.07, "atoms_around_the_adatom_A": "Hf 0.00 0.00 0.00; Ti 0.00 2.68 -0.09; Ti -1.50 -2.20 -0.86; Ti 1.50 -2.20 -0.86; Ti 2.89 0.39 -0.38; Ti -2.89 0.39 -0.38; Ti 0.00 -1.03 -2.79; Ti -1.36 1.46 -2.22; Ti 1.36 1.46 -2.22; Ti -2.90 -1.00 -2.80; Ti 2.90 -1.00 -2.80"}}, "clean_surface": {"work_function_eV": {"PBEsol": 4.04, "r²SCAN+rVV10": 3.88, "RPBE": 3.73}, "largest_Hirshfeld_moment_of_an_atom_muB": {"PBEsol": 0.6, "r²SCAN+rVV10": 1.8, "RPBE": 1.23}}, "free_atom": {"moment_muB": {"PBEsol": 2.0, "r²SCAN+rVV10": 2.0, "RPBE": 2.0}}, "notes_on_the_results": {"doubts": ["The search met a structure in which the atom has gone beneath the surface, or displaced or reacted with its atoms, and which is 0.04 eV lower in PBEsol. So any barriers are those of a metastable adatom. In PBEsol that structure is the exchange's end."]}, "run_times": ["r²SCAN+rVV10 relaxation of a bulk metal in the DFT code (2 atoms): 12 s on 8 vCPUs (AMD EPYC).", "r²SCAN+rVV10 relaxation of a clean slab (108 atoms): 9,922 s on 16 vCPUs (AMD EPYC).", "PBEsol relaxation of a bulk metal in the DFT code (2 atoms): 9 s on 8 vCPUs (AMD EPYC).", "PBEsol relaxation of a clean slab, 2 runs (108 atoms): 1,695 to 2,604 s each on 16 vCPUs (AMD EPYC, Intel Xeon).", "search for sites and paths on the learned potential PET-MAD-S v1.6.0 (109 atoms): 646 s on 8 vCPUs (AMD EPYC).", "PBEsol single points that steer the search in the DFT code, 8 runs (109 atoms): 50 to 147 s each on one H100.", "search for sites and paths on the learned potential PET-MAD-S v1.6.0, corrected to the DFT points so far, 11 runs (109 atoms): 226 to 4,799 s each on 8 vCPUs (AMD EPYC, Intel Xeon).", "PBEsol points that settle a minimum, and its search for lower states, in the DFT code, 5 runs (109 atoms): 95 to 117 s each on one H100.", "PBEsol points that settle a saddle, and its search for lower states, in the DFT code, 6 runs (109 atoms): 122 to 190 s each on one H100.", "PBEsol single point of a clean slab, with the search for lower states, in the DFT code (108 atoms): 4,026 s on 16 vCPUs (Intel Xeon 6975P-C).", "PBEsol states of a free atom in the DFT code (1 atoms): 22 s on 8 vCPUs (AMD EPYC).", "PBEsol single points for the adatom's vibrations in the DFT code, 6 runs (109 atoms): 64 to 90 s each on one H100.", "r²SCAN+rVV10 single point of a clean slab, with the search for lower states, in the DFT code (108 atoms): 2,130 s on 16 vCPUs (AMD EPYC).", "r²SCAN+rVV10 states of a free atom in the DFT code (1 atoms): 61 s on 8 vCPUs (AMD EPYC).", "r²SCAN+rVV10 points that settle a minimum, and its search for lower states, in the DFT code, 7 runs (109 atoms): 122 to 388 s each on one H100.", "r²SCAN+rVV10 points that settle a saddle, and its search for lower states, in the DFT code, 16 runs (109 atoms): 172 to 1,188 s each on one H100.", "r²SCAN+rVV10 single points that steer the search in the DFT code, 12 runs (109 atoms): 51 to 159 s each on one H100.", "search for sites and paths on the learned potential PET-MAD-S v1.6.0, corrected to the DFT points so far (109 atoms): 755 s on 16 vCPUs (Intel Xeon).", "RPBE relaxation of a bulk metal in the DFT code (2 atoms): 9 s on 8 vCPUs (AMD EPYC).", "RPBE relaxation of a clean slab, 2 runs (108 atoms): 930 to 3,519 s each on 16 vCPUs (Intel Xeon).", "RPBE single point of a clean slab, with the search for lower states, in the DFT code (108 atoms): 2,625 s on 16 vCPUs (AMD EPYC 9755).", "RPBE states of a free atom in the DFT code (1 atoms): 27 s on 8 vCPUs (AMD EPYC).", "RPBE points that settle a minimum, and its search for lower states, in the DFT code, 3 runs (109 atoms): 85 to 118 s each on one H100.", "RPBE points that settle a saddle, and its search for lower states, in the DFT code, 6 runs (109 atoms): 107 to 171 s each on one H100."]}